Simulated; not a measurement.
{"material": "Ti₂In₅ on O-terminated diamond(001)", "family": "contacts to diamond", "design": {"semiconductor": "diamond", "face": "(001)", "contact": "Ti2In5", "termination": "O"}, "name": "Ti₂In₅ on O-terminated diamond(001)", "semiconductor": "diamond", "semiconductor_face": "(001)", "contact": "Ti2In5", "contact_structure": "relaxed from COD 7222709", "contact_space_group": "P4/mbm", "spin": "none, so any magnetic order is left out", "terminating_element": "O", "segregated_element": null, "method": "Periodic cells of alternating semiconductor and contact, each with two interfaces and its own orientation of the contact, which takes the strain. The learned potential PET-MAD chose each cell's endings and arrangement. Our DFT code then relaxed all but the semiconductor's middle in r²SCAN (PAW, 480 eV). A barrier joins r²SCAN's Fermi level to the bulk's HSE06 band edges through the electrostatic potential in that middle, with spin–orbit coupling in the valence edge. It and the interface energy are means of the cell's two interfaces. The interface energy is against the bulk semiconductor and the strained contact, whose strain energy is the learned potential's, at the chemical potentials given, which are in the middle of any range that is left free, and against the pure element for any added atoms. That with no reservoir has each cell at the potentials that favour it least, of those that the two crystals allow. A relaxation has settled once its forces are under 0.12 eV/Å and the next step promises under 0.03 eV, or once they are under 0.35 eV/Å and two steps have gained under 0.03 eV.", "check_against_measurements": {"summary": "This method failed its comparison with measurements on such contacts. Against published hole barriers of 38 contacts on bare or terminated diamond, it was 0.62 eV off (root mean square), and 0.31 eV too high on average. The difference between two contacts or terminations was 0.66 eV off, which ties with the 0.67 eV of predicting none. Compounds and interface energies are unchecked. That comparison came before terminated faces were made to keep their order, and a rerun of most of those cases was no better. The calculated gap is 5.30 eV, against a measured 5.47 (as quoted by Baumann and Nemanich, Journal of Applied Physics 83, 2072, 1998). So these values are this method's, and aren't known to be a real contact's.", "properties": {}}, "notes": ["with one cell, the barrier is that of the arrangement found, and another search could give a different one", "the interface energy includes the added atoms' binding, against their own gas or crystal, so it can be negative", "every interface is clean and at 0 K; the search lets the outer 3 to 4 Å of each crystal mix, which for a reactive metal can take up most or all of the contact, as that may be only 11 Å thick", "the search is short and can miss the lowest arrangement, and the barriers have no image lowering or band bending", "the k-mesh is shifted to leave out the zone's centre, so states at a band's very edge aren't sampled; a negative barrier means that the Fermi level lies in the band, and its size is rough", "VASP supplied the band edges' small steps from the k-mesh to the true extrema, and the spin–orbit shift", "each face has one terminating atom for each of its outer atoms, and the search favoured arrangements that keep that layer on it under the contact"], "electron_barrier_eV": 3.24, "hole_barrier_eV": 2.06, "hse06_band_gap_eV": 5.3, "interface_energy_J_per_m2": -3.42, "interface_energy_with_no_reservoir_J_per_m2": -3.35, "values_are": "means over the cells", "cells_without_a_result": 0, "barrier_standard_error_eV": 0.52, "barrier_standard_error_is": "from the 0.52 eV by which such a contact's cells usually scatter", "chemical_potentials_against_the_elements_eV": {"C": 0.0, "Ti": -0.43, "In": -0.17}, "cells": [{"contact_face": "(100)", "contact_strains_percent": [2.0, -6.7], "area_angstrom2": 57.1, "formula": "C180In42O18Ti18", "electron_barrier_eV": 3.24, "hole_barrier_eV": 2.06, "interface_energy_J_per_m2": -3.42, "k_mesh": [6, 4, 1], "largest_force_eV_per_angstrom": 0.103, "relaxation_settled": true, "thickest_mixed_layer_angstrom": 0.0, "contact_atoms": 60, "contact_atoms_over_3.6_angstrom_from_the_semiconductors": 52, "structure_from_the_learned_potential": {"lattice_angstrom": [[2.518, 5.035, 0.0], [-10.071, 2.518, 0.0], [-1.584, 0.537, 43.191]], "species": ["In", "In", "In", "In", "In", "In", "In", "Ti", "Ti", "In", "O", "O", "O", "O", "O", "O", "O", "O", "O", "C", "C", "C", "C", "C", "C", "C", "C", "C", "C", "C", "C", "C", "C", "C", "C", "C", "C", "C", "C", "C", "C", "C", "C", "C", "C", "C", "C", "C", "C", "C", "C", "C", "C", "C", "C", "C", "C", "C", "C", "C", "C", "C", "C", "C", "C", "C", "C", "C", "C", "C", "C", "C", "C", "C", "C", "C", "C", "C", "C", "C", "C", "C", "C", "C", "C", "C", "C", "C", "C", "C", "C", "C", "C", "C", "C", "C", "C", "C", "C", "C", "C", "C", "C", "C", "C", "C", "C", "C", "C", "C", "C", "C", "C", "C", "C", "C", "C", "C", "C", "C", "C", "C", "C", "C", "C", "C", "C", "C", "C", "C", "C", "C", "C", "C", "C", "C", "C", "C", "C", "C", "C", "C", "C", "C", "C", "C", "C", "C", "C", "C", "C", "C", "C", "C", "C", "C", "C", "C", "C", "C", "C", "C", "C", "C", "C", "C", "C", "C", "C", "C", "C", "C", "C", "C", "C", "C", "C", "C", "C", "C", "C", "C", "C", "C", "C", "C", "C", "C", "C", "C", "C", "C", "C", "C", "C", "C", "C", "C", "C", "O", "O", "O", "O", "O", "O", "O", "O", "O", "Ti", "Ti", "Ti", "Ti", "In", "In", "In", "In", "In", "In", "In", "In", "In", "In", "Ti", "Ti", "In", "In", "In", "In", "Ti", "Ti", "In", "In", "In", "In", "In", "In", "Ti", "Ti", "In", "In", "In", "In", "Ti", "Ti", "In", "In", "In", "In", "In", "In", "Ti", "Ti", "In", "In", "In", "In", "Ti", "Ti"], "cartesian_positions_angstrom": [[-5.203, 4.087, -14.006], [-2.983, 6.184, -14.005], [-2.491, 2.599, -13.401], [0.358, 1.309, -13.39], [-0.23, 4.584, -13.229], [-5.442, 6.712, -12.341], [-7.679, 4.879, -11.554], [-5.072, 2.613, -11.345], [-2.618, 4.784, -11.284], [-1.084, 1.246, -10.927], [-4.06, 3.872, -10.279], [-3.43, 1.259, -10.184], [-6.363, 3.685, -10.179], [-8.933, 3.768, -10.166], [-3.164, 6.254, -10.018], [-1.811, 3.631, -10.006], [-5.291, 6.325, -9.638], [0.291, 3.827, -9.639], [-7.556, 6.272, -9.596], [-4.01, 6.292, -8.959], [-1.018, 3.762, -8.964], [-3.687, 1.269, -8.941], [-4.288, 3.798, -8.911], [-5.96, 3.764, -8.866], [-9.268, 3.781, -8.832], [-6.373, 6.295, -8.782], [-0.803, 1.247, -8.766], [1.338, 3.776, -8.759], [-3.838, 2.521, -8.124], [-1.203, 5.041, -8.106], [-3.883, 5.033, -8.073], [-6.314, 2.507, -8.042], [-1.153, 2.518, -8.016], [-6.305, 5.015, -7.979], [-8.872, 2.525, -7.953], [1.239, 2.504, -7.948], [1.346, 5.056, -7.936], [-2.535, 5.025, -7.217], [-2.498, 2.538, -7.206], [-5.057, 2.461, -7.142], [-7.57, 2.54, -7.129], [0.034, 5.066, -7.128], [-7.56, 4.992, -7.102], [-5.058, 5.049, -7.089], [0.02, 2.559, -7.041], [-7.538, 7.529, -7.012], [-2.52, 3.782, -6.293], [-2.522, 6.269, -6.264], [-2.516, 1.282, -6.265], [-5.041, 3.757, -6.238], [-5.044, 6.298, -6.222], [-7.556, 3.767, -6.212], [0.007, 3.804, -6.2], [-7.551, 6.273, -6.175], [0.01, 1.268, -6.173], [-3.778, 1.256, -5.365], [-3.775, 3.768, -5.365], [-3.778, 6.284, -5.35], [-1.265, 3.791, -5.35], [-6.291, 3.761, -5.336], [-1.264, 1.274, -5.334], [-6.289, 6.285, -5.318], [-8.807, 3.775, -5.311], [1.26, 3.782, -5.307], [-3.776, 2.515, -4.465], [-3.778, 5.028, -4.461], [-1.262, 5.041, -4.461], [-6.289, 2.509, -4.451], [-1.269, 2.525, -4.451], [-6.286, 5.028, -4.443], [1.256, 5.045, -4.439], [-8.811, 2.513, -4.434], [1.259, 2.517, -4.433], [-7.553, 2.518, -3.561], [-7.553, 5.036, -3.561], [-5.036, 2.518, -3.561], [-5.036, 5.036, -3.561], [-2.518, 2.518, -3.561], [-2.518, 5.036, -3.561], [0.0, 0.0, -3.561], [0.0, 2.518, -3.561], [0.0, 5.036, -3.561], [-7.553, 3.777, -2.67], [-7.553, 6.294, -2.67], [-5.036, 3.777, -2.67], [-5.036, 6.294, -2.67], [-2.518, 3.777, -2.67], [-5.036, 1.259, -2.67], [0.0, 1.259, -2.67], [0.0, 3.777, -2.67], [-2.518, 1.259, -2.67], [-3.777, 6.294, -1.78], [-6.294, 3.777, -1.78], [-3.777, 1.259, -1.78], [-3.777, 3.777, -1.78], [-1.259, 1.259, -1.78], [-1.259, 3.777, -1.78], [-6.294, 6.294, -1.78], [-8.812, 3.777, -1.78], [1.259, 3.777, -1.78], [-6.294, 2.518, -0.89], [-6.294, 5.036, -0.89], [-3.777, 2.518, -0.89], [-3.777, 5.036, -0.89], [-1.259, 2.518, -0.89], [-1.259, 5.036, -0.89], [-8.812, 2.518, -0.89], [1.259, 2.518, -0.89], [1.259, 5.036, -0.89], [-2.518, 5.036, 0.0], [-5.036, 2.518, 0.0], [0.0, 5.036, 0.0], [-2.518, 2.518, 0.0], [0.0, 0.0, 0.0], [0.0, 2.518, 0.0], [-5.036, 5.036, 0.0], [-7.553, 2.518, 0.0], [-7.553, 5.036, 0.0], [-2.518, 6.294, 0.89], [-5.036, 3.777, 0.89], [-2.518, 1.259, 0.89], [-2.518, 3.777, 0.89], [0.0, 1.259, 0.89], [0.0, 3.777, 0.89], [-5.036, 6.294, 0.89], [-7.553, 3.777, 0.89], [-7.553, 6.294, 0.89], [-1.259, 3.777, 1.78], [-3.777, 1.259, 1.78], [1.259, 3.777, 1.78], [-1.259, 1.259, 1.78], [-6.294, 6.294, 1.78], [-8.812, 3.777, 1.78], [-3.777, 3.777, 1.78], [-3.777, 6.294, 1.78], [-6.294, 3.777, 1.78], [-1.259, 5.036, 2.67], [-3.777, 2.518, 2.67], [1.259, 5.036, 2.67], [-1.259, 2.518, 2.67], [-8.812, 2.518, 2.67], [1.259, 2.518, 2.67], [-3.777, 5.036, 2.67], [-6.294, 2.518, 2.67], [-6.294, 5.036, 2.67], [0.0, 2.518, 3.561], [0.0, 5.036, 3.561], [-7.553, 5.036, 3.561], [0.0, 0.0, 3.561], [-5.036, 5.036, 3.561], [-7.553, 2.518, 3.561], [-2.518, 2.518, 3.561], [-2.518, 5.036, 3.561], [-5.036, 2.518, 3.561], [0.005, 1.256, 4.446], [-7.553, 6.295, 4.451], [-0.003, 3.778, 4.444], [-7.562, 3.772, 4.451], [-5.041, 6.296, 4.448], [-2.522, 1.264, 4.454], [-5.04, 3.774, 4.449], [-2.526, 3.779, 4.457], [-2.519, 6.288, 4.458], [-1.253, 1.269, 5.314], [1.257, 3.762, 5.318], [-6.302, 3.794, 5.327], [-3.786, 6.282, 5.326], [-1.258, 3.805, 5.341], [-3.789, 3.754, 5.351], [-6.297, 6.315, 5.353], [-8.813, 3.751, 5.355], [-3.778, 1.26, 5.377], [1.264, 5.028, 6.157], [-6.308, 2.524, 6.171], [-1.24, 2.576, 6.193], [-3.806, 4.983, 6.213], [-8.811, 4.972, 6.224], [-6.304, 5.105, 6.235], [-3.8, 2.498, 6.286], [-1.25, 5.054, 6.286], [-8.818, 2.512, 6.308], [0.003, 2.521, 7.108], [0.083, 5.034, 7.118], [-5.051, 5.037, 7.138], [2.436, 5.026, 7.131], [-7.486, 2.515, 7.147], [-7.566, 5.035, 7.141], [-5.125, 2.516, 7.138], [-2.472, 2.524, 7.141], [-2.584, 5.03, 7.163], [-2.064, 1.263, 7.905], [-0.391, 1.266, 7.93], [-2.971, 6.288, 7.947], [-7.14, 3.784, 7.953], [-4.613, 6.283, 7.959], [-2.508, 3.772, 7.956], [-5.451, 3.788, 7.965], [0.41, 3.763, 7.961], [-7.999, 6.282, 7.98], [-2.473, 1.298, 9.222], [-2.422, 3.777, 9.241], [-0.002, 1.296, 9.237], [-5.074, 1.301, 9.27], [-0.06, 3.792, 9.277], [-7.567, 6.309, 9.279], [-4.961, 6.344, 9.308], [-7.445, 3.797, 9.312], [-5.122, 3.828, 9.329], [-1.223, 5.185, 10.107], [-6.33, 5.269, 10.139], [-1.177, 2.387, 10.226], [-6.258, 2.497, 10.383], [-8.856, 3.617, 11.548], [1.048, 4.495, 11.863], [-3.888, 1.847, 12.465], [-2.125, 4.064, 12.551], [-5.848, 4.134, 12.876], [-4.508, 6.562, 13.389], [-8.226, 5.395, 14.15], [-9.771, 3.009, 14.419], [-2.03, 2.198, 14.962], [-0.635, 4.664, 14.997], [-6.022, 5.895, 15.976], [-7.31, 3.376, 15.981], [-4.425, 3.442, 16.345], [-3.124, 5.942, 16.346], [0.074, 0.899, 17.389], [1.3, 3.426, 17.147], [-1.603, 3.492, 17.576], [-2.863, 0.974, 17.554], [-6.462, 4.555, 18.691], [-7.64, 1.996, 18.667], [-3.869, 3.117, 19.334], [-2.566, 5.613, 19.365], [-1.314, 1.658, 20.046], [0.037, 4.13, 20.005], [-4.799, 5.232, 21.201], [-6.053, 2.714, 21.197], [-7.692, 5.239, 21.549], [-8.972, 2.73, 21.41], [-3.306, 2.753, 22.32], [-2.028, 5.259, 22.303], [-0.375, 2.729, 22.63], [0.882, 5.245, 22.631], [-5.707, 4.134, 23.87], [-4.356, 6.605, 23.873], [-9.429, 3.057, 24.394], [-8.276, 5.628, 24.571], [-1.999, 2.064, 25.044], [-0.788, 4.609, 25.022], [-6.058, 5.988, 26.46], [-7.305, 3.461, 26.387], [-4.48, 3.459, 26.784], [-3.146, 5.934, 26.61], [0.032, 0.928, 27.309], [1.151, 3.535, 27.556], [-1.716, 3.516, 27.543], [-2.965, 1.03, 27.582]]}, "structure_relaxed_in_r2scan": {"lattice_angstrom": [[2.518, 5.035, 0.0], [-10.071, 2.518, 0.0], [-1.732, 0.505, 43.115]], "species": ["In", "In", "In", "In", "In", "In", "In", "Ti", "Ti", "In", "O", "O", "O", "O", "O", "O", "O", "O", "O", "C", "C", "C", "C", "C", "C", "C", "C", "C", "C", "C", "C", "C", "C", "C", "C", "C", "C", "C", "C", "C", "C", "C", "C", "C", "C", "C", "C", "C", "C", "C", "C", "C", "C", "C", "C", "C", "C", "C", "C", "C", "C", "C", "C", "C", "C", "C", "C", "C", "C", "C", "C", "C", "C", "C", "C", "C", "C", "C", "C", "C", "C", "C", "C", "C", "C", "C", "C", "C", "C", "C", "C", "C", "C", "C", "C", "C", "C", "C", "C", "C", "C", "C", "C", "C", "C", "C", "C", "C", "C", "C", "C", "C", "C", "C", "C", "C", "C", "C", "C", "C", "C", "C", "C", "C", "C", "C", "C", "C", "C", "C", "C", "C", "C", "C", "C", "C", "C", "C", "C", "C", "C", "C", "C", "C", "C", "C", "C", "C", "C", "C", "C", "C", "C", "C", "C", "C", "C", "C", "C", "C", "C", "C", "C", "C", "C", "C", "C", "C", "C", "C", "C", "C", "C", "C", "C", "C", "C", "C", "C", "C", "C", "C", "C", "C", "C", "C", "C", "C", "C", "C", "C", "C", "C", "C", "C", "C", "C", "C", "C", "O", "O", "O", "O", "O", "O", "O", "O", "O", "Ti", "Ti", "Ti", "Ti", "In", "In", "In", "In", "In", "In", "In", "In", "In", "In", "Ti", "Ti", "In", "In", "In", "In", "Ti", "Ti", "In", "In", "In", "In", "In", "In", "Ti", "Ti", "In", "In", "In", "In", "Ti", "Ti", "In", "In", "In", "In", "In", "In", "Ti", "Ti", "In", "In", "In", "In", "Ti", "Ti"], "cartesian_positions_angstrom": [[-5.203, 4.227, -14.063], [-3.07, 6.374, -14.027], [-2.567, 2.754, -13.462], [0.327, 1.572, -13.367], [-0.321, 4.774, -13.321], [-5.546, 6.787, -12.285], [-7.681, 4.884, -11.547], [-5.055, 2.642, -11.366], [-2.536, 4.817, -11.208], [-1.224, 1.3, -10.919], [-4.045, 3.884, -10.286], [-3.492, 1.221, -10.249], [-6.366, 3.73, -10.184], [-8.944, 3.767, -10.163], [-3.246, 6.29, -10.092], [-1.808, 3.574, -9.996], [-5.314, 6.345, -9.639], [0.275, 3.836, -9.626], [-7.57, 6.271, -9.586], [-4.017, 6.312, -8.987], [-1.018, 3.752, -8.945], [-3.69, 1.255, -8.955], [-4.283, 3.803, -8.923], [-5.957, 3.776, -8.879], [-9.272, 3.777, -8.84], [-6.385, 6.301, -8.78], [-0.822, 1.245, -8.769], [1.33, 3.778, -8.757], [-3.818, 2.516, -8.138], [-1.215, 5.042, -8.11], [-3.877, 5.041, -8.091], [-6.314, 2.517, -8.06], [-1.151, 2.516, -8.007], [-6.308, 5.018, -7.982], [-8.885, 2.531, -7.956], [1.235, 2.502, -7.952], [1.336, 5.055, -7.933], [-2.532, 5.024, -7.22], [-2.498, 2.545, -7.208], [-5.05, 2.464, -7.154], [-7.574, 2.54, -7.14], [0.026, 5.06, -7.128], [-7.562, 4.989, -7.102], [-5.057, 5.055, -7.098], [0.019, 2.552, -7.038], [-7.547, 7.534, -7.01], [-2.52, 3.782, -6.293], [-2.523, 6.273, -6.274], [-2.519, 1.282, -6.268], [-5.04, 3.761, -6.249], [-5.042, 6.301, -6.227], [-7.556, 3.764, -6.217], [0.008, 3.804, -6.201], [-7.552, 6.272, -6.182], [0.007, 1.267, -6.172], [-3.778, 1.26, -5.37], [-3.776, 3.771, -5.371], [-3.776, 6.288, -5.356], [-1.266, 3.793, -5.353], [-6.291, 3.763, -5.342], [-1.265, 1.274, -5.333], [-6.291, 6.286, -5.321], [-8.808, 3.774, -5.312], [1.26, 3.78, -5.31], [-3.777, 2.517, -4.468], [-3.776, 5.031, -4.464], [-1.263, 5.042, -4.461], [-6.289, 2.511, -4.455], [-1.267, 2.528, -4.453], [-6.288, 5.028, -4.446], [1.256, 5.043, -4.441], [-8.81, 2.514, -4.437], [1.259, 2.517, -4.434], [-7.553, 2.518, -3.561], [-7.553, 5.036, -3.561], [-5.036, 2.518, -3.561], [-5.036, 5.036, -3.561], [-2.518, 2.518, -3.561], [-2.518, 5.036, -3.561], [0.0, 0.0, -3.561], [0.0, 2.518, -3.561], [0.0, 5.036, -3.561], [-7.553, 3.777, -2.67], [-7.553, 6.294, -2.67], [-5.036, 3.777, -2.67], [-5.036, 6.294, -2.67], [-2.518, 3.777, -2.67], [-5.036, 1.259, -2.67], [0.0, 1.259, -2.67], [0.0, 3.777, -2.67], [-2.518, 1.259, -2.67], [-3.777, 6.294, -1.78], [-6.294, 3.777, -1.78], [-3.777, 1.259, -1.78], [-3.777, 3.777, -1.78], [-1.259, 1.259, -1.78], [-1.259, 3.777, -1.78], [-6.294, 6.294, -1.78], [-8.812, 3.777, -1.78], [1.259, 3.777, -1.78], [-6.294, 2.518, -0.89], [-6.294, 5.036, -0.89], [-3.777, 2.518, -0.89], [-3.777, 5.036, -0.89], [-1.259, 2.518, -0.89], [-1.259, 5.036, -0.89], [-8.812, 2.518, -0.89], [1.259, 2.518, -0.89], [1.259, 5.036, -0.89], [-2.518, 5.036, 0.0], [-5.036, 2.518, 0.0], [0.0, 5.036, 0.0], [-2.518, 2.518, 0.0], [0.0, 0.0, 0.0], [0.0, 2.518, 0.0], [-5.036, 5.036, 0.0], [-7.553, 2.518, 0.0], [-7.553, 5.036, 0.0], [-2.518, 6.294, 0.89], [-5.036, 3.777, 0.89], [-2.518, 1.259, 0.89], [-2.518, 3.777, 0.89], [0.0, 1.259, 0.89], [0.0, 3.777, 0.89], [-5.036, 6.294, 0.89], [-7.553, 3.777, 0.89], [-7.553, 6.294, 0.89], [-1.259, 3.777, 1.78], [-3.777, 1.259, 1.78], [1.259, 3.777, 1.78], [-1.259, 1.259, 1.78], [-6.294, 6.294, 1.78], [-8.812, 3.777, 1.78], [-3.777, 3.777, 1.78], [-3.777, 6.294, 1.78], [-6.294, 3.777, 1.78], [-1.259, 5.036, 2.67], [-3.777, 2.518, 2.67], [1.259, 5.036, 2.67], [-1.259, 2.518, 2.67], [-8.812, 2.518, 2.67], [1.259, 2.518, 2.67], [-3.777, 5.036, 2.67], [-6.294, 2.518, 2.67], [-6.294, 5.036, 2.67], [0.0, 2.518, 3.561], [0.0, 5.036, 3.561], [-7.553, 5.036, 3.561], [0.0, 0.0, 3.561], [-5.036, 5.036, 3.561], [-7.553, 2.518, 3.561], [-2.518, 2.518, 3.561], [-2.518, 5.036, 3.561], [-5.036, 2.518, 3.561], [0.005, 1.255, 4.445], [-7.55, 6.294, 4.447], [0.001, 3.778, 4.443], [-7.555, 3.775, 4.451], [-5.038, 6.296, 4.449], [-2.52, 1.266, 4.453], [-5.036, 3.776, 4.45], [-2.52, 3.777, 4.454], [-2.515, 6.287, 4.457], [-1.251, 1.274, 5.314], [1.264, 3.756, 5.317], [-6.296, 3.794, 5.33], [-3.782, 6.28, 5.325], [-1.257, 3.8, 5.339], [-3.782, 3.754, 5.353], [-6.294, 6.314, 5.354], [-8.81, 3.753, 5.354], [-3.776, 1.258, 5.374], [1.271, 5.025, 6.152], [-6.3, 2.522, 6.17], [-1.24, 2.573, 6.201], [-3.793, 4.983, 6.221], [-8.808, 4.971, 6.226], [-6.301, 5.102, 6.237], [-3.787, 2.5, 6.291], [-1.248, 5.05, 6.28], [-8.813, 2.511, 6.306], [0.009, 2.516, 7.113], [0.085, 5.03, 7.107], [-5.043, 5.037, 7.144], [2.446, 5.025, 7.134], [-7.485, 2.517, 7.147], [-7.562, 5.034, 7.142], [-5.113, 2.513, 7.14], [-2.464, 2.535, 7.147], [-2.558, 5.017, 7.171], [-2.081, 1.257, 7.887], [-0.398, 1.26, 7.937], [-2.962, 6.283, 7.944], [-7.138, 3.785, 7.963], [-4.605, 6.286, 7.96], [-2.496, 3.773, 8.002], [-5.457, 3.787, 7.97], [0.411, 3.762, 7.955], [-7.989, 6.281, 7.983], [-2.531, 1.258, 9.182], [-2.566, 3.767, 9.335], [-0.017, 1.255, 9.247], [-5.086, 1.309, 9.266], [-0.083, 3.767, 9.254], [-7.571, 6.299, 9.278], [-4.956, 6.341, 9.306], [-7.443, 3.801, 9.318], [-5.14, 3.827, 9.327], [-1.292, 5.145, 10.065], [-6.311, 5.284, 10.148], [-1.282, 2.397, 10.101], [-6.215, 2.476, 10.442], [-8.794, 3.5, 11.479], [1.108, 4.91, 11.866], [-4.05, 1.76, 12.469], [-1.74, 3.72, 12.513], [-5.74, 4.271, 12.842], [-4.547, 6.761, 13.578], [-8.224, 5.479, 13.881], [-9.907, 3.151, 14.473], [-2.108, 2.278, 14.981], [-1.091, 4.959, 15.006], [-6.18, 6.06, 15.994], [-7.461, 3.562, 15.961], [-4.536, 3.598, 16.289], [-3.351, 6.154, 16.529], [-0.064, 1.049, 17.402], [1.111, 3.596, 16.916], [-1.744, 3.64, 17.549], [-3.0, 1.102, 17.542], [-6.546, 4.672, 18.636], [-7.835, 2.166, 18.693], [-3.982, 3.25, 19.32], [-2.73, 5.775, 19.373], [-1.415, 1.786, 20.022], [-0.15, 4.302, 19.972], [-4.945, 5.376, 21.2], [-6.188, 2.874, 21.183], [-7.829, 5.409, 21.548], [-9.08, 2.89, 21.457], [-3.426, 2.897, 22.281], [-2.156, 5.41, 22.268], [-0.505, 2.866, 22.567], [0.756, 5.372, 22.569], [-5.874, 4.296, 23.82], [-4.54, 6.776, 23.821], [-9.611, 3.189, 24.389], [-8.438, 5.75, 24.562], [-2.099, 2.152, 24.991], [-0.913, 4.716, 24.958], [-6.179, 6.091, 26.401], [-7.427, 3.548, 26.318], [-4.594, 3.56, 26.634], [-3.283, 6.049, 26.586], [-0.084, 1.03, 27.31], [1.002, 3.658, 27.496], [-1.845, 3.635, 27.432], [-3.111, 1.163, 27.506]]}}], "notes_on_the_results": {"notes": ["the search could add or remove atoms at the chemical potentials given, as if from a reservoir, and the interface energy includes what that gained; had the two crystals been their only source, with pure elements left over, the same cells would give −3.35 J/m², or less if those elements reacted in turn"]}, "run_times": ["structure search with the learned potential PET-MAD (258 atoms): 1,633 s on 16 vCPUs (AMD EPYC).", "r²SCAN relaxation in our DFT code (258 atoms): 1,664 s on 16 vCPUs (Intel Xeon).", "r²SCAN single point in our DFT code (258 atoms): 1,139 s on 60 vCPUs (Intel Xeon)."]}